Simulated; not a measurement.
{"formula": "Gd2W3O12", "space_group": "C2/c", "property": "relaxed structure and formation energy", "method": {"name": "r²SCAN", "program": "our DFT code", "known_error": "On oxides and halides in our tests, it missed measured formation enthalpies by 0.07 eV per atom and volumes by 1% on average. Its competing phases and elements may have used any of our builds. Put on one zero, their energies agreed within 0.13 meV per atom in nine of ten, but about one magnetic run in fifty ended in another state."}, "notes": ["A learned potential took the relaxation's first steps, and DFT finished it. No distortion of lower symmetry was looked for, except any that an order of spins or orbitals brings, so the crystal may be unstable against one.", "The values with spin–orbit coupling rest on a further run, with no atom moved and the spins started along c. All the others leave it out. In our tests on six compounds, our DFT code and VASP differed by 0.01 eV per atom on average in the coupling's effect on the formation energy.", "The hull is built from a list of measured and predicted phases of these elements, in the same method. Most of those were relaxed by a learned potential and then loosely by DFT, which in a few left the potential's cell as it was.", "In our tests the cohesive energies of 22 transition metals missed by 0.4 eV per atom on average, and a compound carries its elements' errors in proportion.", "A label such as W1 counts that element's sites, in the structure's order.", "The formation energy is relative to ferromagnetic hcp Gd, bcc W and O₂ molecules.", "The relaxed crystal is itself among the listed phases, one from the Materials Project.", "In a wide-gap oxide of Ti, V, Nb, Ta, Mo or W, the gap in r²SCAN is typically 0 to 15% below the measured edge of absorption, by our tests.", "r²SCAN can choose the wrong magnetic order, or give one to a crystal that really has none."], "caution": "Some of these results are doubtful; see the notes after them.", "values": {"formation_energy_eV_per_atom": -2.836, "energy_above_hull_meV_per_atom": 0, "cohesive_energy_eV_per_atom": 6.72, "band_gap_eV": 4.15, "gap_is_direct": false, "least_direct_gap_eV": 4.2, "density_g_per_cm3": 7.44, "volume_Å3_per_atom": 13.88, "magnetic_order": "ferromagnetic", "kind_of_order_is_decided_in_this_method": false, "net_moment_μB_per_formula_unit": 14.0, "formation_energy_with_spin_orbit_eV_per_atom": -2.826, "band_gap_with_spin_orbit_eV": 4.13, "dimensions_of_bonding": 3, "is_polar": false, "nearest_neighbours_Å": {"W–O": 1.75, "Gd–O": 2.33}, "neighbours": {"Gd": "8 O at 2.33 to 2.46 Å [distorted GdO₈ triangular dodecahedron]", "W1": "4 O (2 at 1.76 and 2 at 1.81 Å) [WO₄ tetrahedron, angles 104 to 122°]", "W2": "5 O (4 at 1.75 to 1.88 and 1 at 2.16 Å) [distorted WO₅ square pyramid]", "O1 and O2": "1 W at 1.81 to 1.84 Å and 2 Gd at 2.35 to 2.46 Å", "O3": "2 W at 1.88 and 2.16 Å (107° apart) and 1 Gd at 2.38 Å", "O4, O5 and O6": "1 W at 1.75 to 1.79 Å and 1 Gd at 2.33 to 2.42 Å"}, "shortest_distances_of_other_pairs_Å": {"W–W": 3.26, "Gd–W": 3.66, "Gd–Gd": 3.92}, "lowest_mixture_of_other_formulas": [{"formula": "Gd2W2O9", "space_group": "P2_1/c", "share_of_atoms": 0.765, "formation_energy_eV_per_atom": -2.979, "structure_is_from": "the Materials Project"}, {"formula": "WO3", "space_group": "Pbcn", "share_of_atoms": 0.235, "formation_energy_eV_per_atom": -2.313, "structure_is_from": "the Materials Project"}], "energy_above_that_mixture_meV_per_atom": -14}, "measured": ["Measured: density 7470 kg/m³.", "Measured: density 7470 kg/m³, or 7.47 g/cm³.", "Measured: formation enthalpy -4607 kJ/mol (298 K)."], "structure": {"cell": {"a": 7.67, "b": 11.437, "c": 11.44, "beta": 109.84}, "sites": [["Gd", "8f", 0.1779, 0.1267, 0.0933], ["W", "4e", 0, 0.8816, 0.25], ["W", "8f", 0.1564, 0.3574, 0.5516], ["O", "8f", 0.0132, 0.041, 0.891], ["O", "8f", 0.0722, 0.2986, 0.9587], ["O", "8f", 0.1125, 0.2128, 0.4228], ["O", "8f", 0.1382, 0.4665, 0.4412], ["O", "8f", 0.1967, 0.2081, 0.7798], ["O", "8f", 0.2253, 0.4301, 0.6985]], "relaxed_in": "r²SCAN", "before_relaxation": {"source": "a calculated one from the Materials Project", "space_group": "C2/c", "cell": {"a": 7.811, "b": 11.629, "c": 11.537, "beta": 109.72}, "sites": [["Gd", "8f", 0.1793, 0.1273, 0.0947], ["W", "4e", 0, 0.8819, 0.25], ["W", "8f", 0.1529, 0.3557, 0.5479], ["O", "8f", 0.013, 0.0395, 0.8917], ["O", "8f", 0.078, 0.2999, 0.9622], ["O", "8f", 0.1112, 0.213, 0.4237], ["O", "8f", 0.1397, 0.4665, 0.4385], ["O", "8f", 0.1968, 0.2086, 0.7799], ["O", "8f", 0.2224, 0.4268, 0.6979]]}}, "notes_on_the_results": {"notes": ["The lowest orders that were compared lie within 1 meV per magnetic atom of each other, so in this method the crystal would order only below about 10 K, if at all, unless other pairs of spins couple more strongly.", "Through its 8 O, Gd shares edges with 2 Gd and 1 W, and corners with 7 W. Through its 4 O, W1 shares corners with 6 Gd. Through its 5 O, W2 shares edges with 1 Gd and 1 W, and corners with 4 Gd.", "Learned potentials relaxed some other structures of this formula and put them higher, and DFT didn't calculate them, so one may still be lower. The nearest is in space group P2_1/c, and is estimated to lie about 50 meV per atom higher.", "The magnetic order is undecided, since the lowest states are too close to rank with confidence.", "The gap depends on the order: in r²SCAN and on the same k-points, another state, with opposed spins and no net moment, has a gap that is 0.05 eV wider.", "The band gap is indirect, from the zone-boundary point k = (0, 1, 0) to Γ. Both edges of the gap belong to the majority spin. The least direct gap within one spin lies at Γ. Here k is in the reciprocal axes of the conventional cell."]}, "run_times": {"relaxation_and_ground_state": ["The learned potential PET-OMat, first guess at the structure, which DFT may not use (34 atoms): 11 s on 4 vCPUs (AMD EPYC).", "Our DFT code, r²SCAN single point, 15 runs (spin-polarised): from 9 s (34 atoms, 24 k-points, light settings) to 85 s (34 atoms, 96 k-points) on 16 vCPUs (AMD EPYC), summing to 6.5 min.", "Our DFT code, r²SCAN relaxation (34 atoms, 24 k-points, spin-polarised, 7 steps): 28 s on 16 vCPUs (AMD EPYC).", "Our DFT code, r²SCAN single point with band energies, 3 runs (34 atoms, spin-polarised): from 21 s (12 k-points, bands at 16 k-points) to 70 s (96 k-points, bands at 76 k-points) on 16 vCPUs (AMD EPYC), summing to 2.2 min.", "Our DFT code, r²SCAN+SOC single point with band energies (34 atoms, 12 k-points, bands at 16 k-points): 48 s on 16 vCPUs (AMD EPYC).", "Together these used 2.7 vCPU-hours."]}}